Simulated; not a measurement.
{"material": "amorphous CaSnO₃ on 4H-SiC", "family": "amorphous insulators on GaN and silicon carbide", "design": {"channel": "4H-SiC", "host": "Sn", "guest": "Ca", "share": 0.5, "nitrogen": 0}, "what": "one periodic stack of amorphous CaSnO₃ and 4H-SiC(0001), with two interfaces", "formula": "Ca21Sn21C120H24O75Si120", "method": "Quenched from the melt with the learned potential PET-MAD, and partly relaxed in r²SCAN with the channel's inner planes held. The barriers use this stack's line-up, HSE06 edges for the channel, and dielectric-dependent PBE0 edges for the vibrating glass. The channel is two mirrored halves, whose backs are capped with hydrogen and face each other across a gap.", "check_against_measurements": {"summary": "Barriers for holes were compared with 18 photoemission values from three groups, mostly of simple oxides on GaN. A change of insulator within one group's values was 0.63 eV off, against 1.03 eV for predicting no change, but among the metal oxides alone it was hardly better than predicting no change. Barriers for electrons failed the same check (1.6 eV off, no better than no change), and oxynitrides, the interface's own dipole and the other properties are unchecked.", "properties": {"barrier for holes": {"bar": "missed, with an error in a change of 0.63 eV, where 0.5 was allowed and predicting no change gives 1.03", "least_change_taken_as_resolved": "0.65 eV"}}, "failed": {"barrier for electrons": "an error in a change of 1.63 eV, against a bar of 0.50 and 1.60 for predicting no change"}}, "known_limit": "Against 12 measured cases on GaN and SiC, ten of this method's conduction edges were within about 0.8 eV, as often high as low. MgO's was about 3 eV too low, and that of an oxide of Al and Ti 1.5 eV too high. So a change in the barrier for electrons between insulators was no better than predicting none.", "caveats": ["By our own rule, a cell is partly crystallised if its cations' strongest Bragg peak is over half a perfect crystal's. Glassy ones have 0.15 to 0.4 of it, and some lie between.", "The hybrid's gaps of these glasses can miss those of real films by about 2 eV either way. Silica's is 9.9 eV against a measured 8.9 (Afanas'ev and Stesmans, 2000), and MgO's barriers on GaN are 2.3 eV for holes and 0.1 for electrons, against a measured 1.2 and 2.8 (Supardan and colleagues, 2019)."], "quench_ps": 13.8, "partly_crystallised": false, "strongest_bragg_peak_of_the_cations": 0.254, "barriers_ev": {"electrons": null, "holes": null}, "r2scan_gap_at_one_k_point_ev": 0.194, "largest_force_left_ev_angstrom": 0.372, "structure_from_learned_potential": {"lattice_angstrom": [[9.228, 5.328, 0.0], [-9.228, 5.328, 0.0], [0.0, 0.0, 47.393]], "sites_fractional": [["Si", 0.0006, 0.5004, 0.5784], ["Si", 0.1691, 0.833, 0.5772], ["Si", 0.003, 0.0026, 0.5792], ["Si", 0.1689, 0.3394, 0.5778], ["Si", 0.3361, 0.6716, 0.577], ["Si", 0.3328, 0.1639, 0.5788], ["Si", 0.4975, 0.5027, 0.58], ["Si", 0.6674, 0.8292, 0.5801], ["Si", 0.4997, 0.0005, 0.5767], ["Si", 0.6679, 0.336, 0.5788], ["Si", 0.8426, 0.6692, 0.5797], ["Si", 0.831, 0.1636, 0.5785], ["C", 0.1666, 0.6663, 0.5642], ["C", 0.3336, 0.0002, 0.5641], ["C", 0.1693, 0.1703, 0.5654], ["C", 0.3351, 0.5036, 0.5643], ["C", 0.5041, 0.836, 0.5647], ["C", 0.4993, 0.3345, 0.5665], ["C", 0.6694, 0.6643, 0.5661], ["C", 0.8336, 0.9988, 0.5655], ["C", 0.6673, 0.1687, 0.5649], ["C", 0.8341, 0.4999, 0.565], ["C", 0.0038, 0.8366, 0.565], ["C", 0.9981, 0.3317, 0.5654], ["Si", 0.1663, 0.6664, 0.5249], ["Si", 0.333, 1.0, 0.5248], ["Si", 0.1671, 0.1672, 0.5255], ["Si", 0.334, 0.5006, 0.525], ["Si", 0.5012, 0.8338, 0.5252], ["Si", 0.4999, 0.334, 0.5259], ["Si", 0.6672, 0.666, 0.5261], ["Si", 0.8332, 0.9995, 0.5257], ["Si", 0.6671, 0.1673, 0.5252], ["Si", 0.8331, 0.5, 0.5255], ["Si", 0.0001, 0.8338, 0.5254], ["Si", 0.9993, 0.3328, 0.5254], ["C", 0.1667, 0.5, 0.5119], ["C", 0.3333, 0.8333, 0.5119], ["C", 0.1667, 1.0, 0.5119], ["C", 0.3333, 0.3333, 0.5119], ["C", 0.5, 0.6667, 0.5119], ["C", 0.5, 0.1667, 0.5119], ["C", 0.6667, 0.5, 0.5119], ["C", 0.8333, 0.8333, 0.5119], ["C", 0.6667, 1.0, 0.5119], ["C", 0.8333, 0.3333, 0.5119], ["C", 0.0, 0.6667, 0.5119], ["C", 0.0, 0.1667, 0.5119], ["Si", 0.1667, 0.5, 0.472], ["Si", 0.3333, 0.8333, 0.472], ["Si", 0.1667, 1.0, 0.472], ["Si", 0.3333, 0.3333, 0.472], ["Si", 0.5, 0.6667, 0.472], ["Si", 0.5, 0.1667, 0.472], ["Si", 0.6667, 0.5, 0.472], ["Si", 0.8333, 0.8333, 0.472], ["Si", 0.6667, 1.0, 0.472], ["Si", 0.8333, 0.3333, 0.472], ["Si", 0.0, 0.6667, 0.472], ["Si", 0.0, 0.1667, 0.472], ["C", 0.1667, 0.6667, 0.4587], ["C", 0.3333, 0.0, 0.4587], ["C", 0.1667, 0.1667, 0.4587], ["C", 0.3333, 0.5, 0.4587], ["C", 0.5, 0.8333, 0.4587], ["C", 0.5, 0.3333, 0.4587], ["C", 0.6667, 0.6667, 0.4587], ["C", 0.8333, 0.0, 0.4587], ["C", 0.6667, 0.1667, 0.4587], ["C", 0.8333, 0.5, 0.4587], ["C", 0.0, 0.8333, 0.4587], ["C", 0.0, 0.3333, 0.4587], ["Si", 0.1667, 0.6667, 0.4188], ["Si", 0.3333, 0.0, 0.4188], ["Si", 0.1667, 0.1667, 0.4188], ["Si", 0.3333, 0.5, 0.4188], ["Si", 0.5, 0.8333, 0.4188], ["Si", 0.5, 0.3333, 0.4188], ["Si", 0.6667, 0.6667, 0.4188], ["Si", 0.8333, 0.0, 0.4188], ["Si", 0.6667, 0.1667, 0.4188], ["Si", 0.8333, 0.5, 0.4188], ["Si", 0.0, 0.8333, 0.4188], ["Si", 0.0, 0.3333, 0.4188], ["C", 1.0, 0.5, 0.4057], ["C", 0.1667, 0.8333, 0.4057], ["C", 0.0, 0.0, 0.4057], ["C", 0.1667, 0.3333, 0.4057], ["C", 0.3333, 0.6667, 0.4057], ["C", 0.3333, 0.1667, 0.4057], ["C", 0.5, 0.5, 0.4057], ["C", 0.6667, 0.8333, 0.4057], ["C", 0.5, 1.0, 0.4057], ["C", 0.6667, 0.3333, 0.4057], ["C", 0.8333, 0.6667, 0.4057], ["C", 0.8333, 0.1667, 0.4057], ["Si", 1.0, 0.5, 0.3657], ["Si", 0.1667, 0.8333, 0.3657], ["Si", 0.0, 0.0, 0.3657], ["Si", 0.1667, 0.3333, 0.3657], ["Si", 0.3333, 0.6667, 0.3657], ["Si", 0.3333, 0.1667, 0.3657], ["Si", 0.5, 0.5, 0.3657], ["Si", 0.6667, 0.8333, 0.3657], ["Si", 0.5, 1.0, 0.3657], ["Si", 0.6667, 0.3333, 0.3657], ["Si", 0.8333, 0.6667, 0.3657], ["Si", 0.8333, 0.1667, 0.3657], ["C", 0.1667, 0.6667, 0.3524], ["C", 0.3333, 0.0, 0.3524], ["C", 0.1667, 0.1667, 0.3524], ["C", 0.3333, 0.5, 0.3524], ["C", 0.5, 0.8333, 0.3524], ["C", 0.5, 0.3333, 0.3524], ["C", 0.6667, 0.6667, 0.3524], ["C", 0.8333, 0.0, 0.3524], ["C", 0.6667, 0.1667, 0.3524], ["C", 0.8333, 0.5, 0.3524], ["C", 0.0, 0.8333, 0.3524], ["C", 0.0, 0.3333, 0.3524], ["H", 0.1667, 0.6667, 0.3298], ["H", 0.3333, 0.0, 0.3298], ["H", 0.1667, 0.1667, 0.3298], ["H", 0.3333, 0.5, 0.3298], ["H", 0.5, 0.8333, 0.3298], ["H", 0.5, 0.3333, 0.3298], ["H", 0.6667, 0.6667, 0.3298], ["H", 0.8333, 0.0, 0.3298], ["H", 0.6667, 0.1667, 0.3298], ["H", 0.8333, 0.5, 0.3298], ["H", 0.0, 0.8333, 0.3298], ["H", 0.0, 0.3333, 0.3298], ["Si", 0.9936, 0.4978, 0.9985], ["Si", 0.1668, 0.8336, 0.9971], ["Si", 0.001, 0.0007, 0.0013], ["Si", 0.1607, 0.3331, 0.0013], ["Si", 0.3364, 0.6696, 0.9993], ["Si", 0.3291, 0.1721, 1.0], ["Si", 0.4958, 0.5013, 0.9997], ["Si", 0.6684, 0.8366, 0.9998], ["Si", 0.5002, 0.0017, 0.998], ["Si", 0.6628, 0.3344, 0.9983], ["Si", 0.8307, 0.6651, 0.9981], ["Si", 0.8331, 0.1708, 0.0026], ["C", 0.1653, 0.6667, 0.0117], ["C", 0.3321, 0.0023, 0.0117], ["C", 0.1634, 0.1679, 0.0145], ["C", 0.3307, 0.5003, 0.0134], ["C", 0.5019, 0.8366, 0.013], ["C", 0.4984, 0.336, 0.0131], ["C", 0.6647, 0.6678, 0.0124], ["C", 0.8337, 0.0017, 0.0138], ["C", 0.664, 0.1684, 0.013], ["C", 0.8297, 0.4997, 0.0128], ["C", 0.9997, 0.8321, 0.0124], ["C", 0.998, 0.3364, 0.0145], ["Si", 0.1662, 0.6668, 0.052], ["Si", 0.333, 0.0, 0.0521], ["Si", 0.1663, 0.1667, 0.0536], ["Si", 0.3331, 0.5002, 0.053], ["Si", 0.5004, 0.8341, 0.0527], ["Si", 0.5002, 0.3339, 0.0527], ["Si", 0.6663, 0.6666, 0.0525], ["Si", 0.8332, 0.9999, 0.0534], ["Si", 0.6655, 0.1671, 0.0528], ["Si", 0.8327, 0.5, 0.0524], ["Si", 0.0003, 0.8325, 0.0524], ["Si", 0.9999, 0.3346, 0.0536], ["C", 0.1667, 0.5, 0.0663], ["C", 0.3333, 0.8333, 0.0663], ["C", 0.1667, 1.0, 0.0663], ["C", 0.3333, 0.3333, 0.0663], ["C", 0.5, 0.6667, 0.0663], ["C", 0.5, 0.1667, 0.0663], ["C", 0.6667, 0.5, 0.0663], ["C", 0.8333, 0.8333, 0.0663], ["C", 0.6667, 1.0, 0.0663], ["C", 0.8333, 0.3333, 0.0663], ["C", 0.0, 0.6667, 0.0663], ["C", 0.0, 0.1667, 0.0663], ["Si", 0.1667, 0.5, 0.1063], ["Si", 0.3333, 0.8333, 0.1063], ["Si", 0.1667, 1.0, 0.1063], ["Si", 0.3333, 0.3333, 0.1063], ["Si", 0.5, 0.6667, 0.1063], ["Si", 0.5, 0.1667, 0.1063], ["Si", 0.6667, 0.5, 0.1063], ["Si", 0.8333, 0.8333, 0.1063], ["Si", 0.6667, 1.0, 0.1063], ["Si", 0.8333, 0.3333, 0.1063], ["Si", 0.0, 0.6667, 0.1063], ["Si", 0.0, 0.1667, 0.1063], ["C", 0.1667, 0.6667, 0.1196], ["C", 0.3333, 0.0, 0.1196], ["C", 0.1667, 0.1667, 0.1196], ["C", 0.3333, 0.5, 0.1196], ["C", 0.5, 0.8333, 0.1196], ["C", 0.5, 0.3333, 0.1196], ["C", 0.6667, 0.6667, 0.1196], ["C", 0.8333, 0.0, 0.1196], ["C", 0.6667, 0.1667, 0.1196], ["C", 0.8333, 0.5, 0.1196], ["C", 0.0, 0.8333, 0.1196], ["C", 0.0, 0.3333, 0.1196], ["Si", 0.1667, 0.6667, 0.1594], ["Si", 0.3333, 0.0, 0.1594], ["Si", 0.1667, 0.1667, 0.1594], ["Si", 0.3333, 0.5, 0.1594], ["Si", 0.5, 0.8333, 0.1594], ["Si", 0.5, 0.3333, 0.1594], ["Si", 0.6667, 0.6667, 0.1594], ["Si", 0.8333, 0.0, 0.1594], ["Si", 0.6667, 0.1667, 0.1594], ["Si", 0.8333, 0.5, 0.1594], ["Si", 0.0, 0.8333, 0.1594], ["Si", 0.0, 0.3333, 0.1594], ["C", 1.0, 0.5, 0.1726], ["C", 0.1667, 0.8333, 0.1726], ["C", 0.0, 0.0, 0.1726], ["C", 0.1667, 0.3333, 0.1726], ["C", 0.3333, 0.6667, 0.1726], ["C", 0.3333, 0.1667, 0.1726], ["C", 0.5, 0.5, 0.1726], ["C", 0.6667, 0.8333, 0.1726], ["C", 0.5, 1.0, 0.1726], ["C", 0.6667, 0.3333, 0.1726], ["C", 0.8333, 0.6667, 0.1726], ["C", 0.8333, 0.1667, 0.1726], ["Si", 1.0, 0.5, 0.2125], ["Si", 0.1667, 0.8333, 0.2125], ["Si", 0.0, 0.0, 0.2125], ["Si", 0.1667, 0.3333, 0.2125], ["Si", 0.3333, 0.6667, 0.2125], ["Si", 0.3333, 0.1667, 0.2125], ["Si", 0.5, 0.5, 0.2125], ["Si", 0.6667, 0.8333, 0.2125], ["Si", 0.5, 1.0, 0.2125], ["Si", 0.6667, 0.3333, 0.2125], ["Si", 0.8333, 0.6667, 0.2125], ["Si", 0.8333, 0.1667, 0.2125], ["C", 0.1667, 0.6667, 0.2258], ["C", 0.3333, 0.0, 0.2258], ["C", 0.1667, 0.1667, 0.2258], ["C", 0.3333, 0.5, 0.2258], ["C", 0.5, 0.8333, 0.2258], ["C", 0.5, 0.3333, 0.2258], ["C", 0.6667, 0.6667, 0.2258], ["C", 0.8333, 0.0, 0.2258], ["C", 0.6667, 0.1667, 0.2258], ["C", 0.8333, 0.5, 0.2258], ["C", 0.0, 0.8333, 0.2258], ["C", 0.0, 0.3333, 0.2258], ["H", 0.1667, 0.6667, 0.2484], ["H", 0.3333, 0.0, 0.2484], ["H", 0.1667, 0.1667, 0.2484], ["H", 0.3333, 0.5, 0.2484], ["H", 0.5, 0.8333, 0.2484], ["H", 0.5, 0.3333, 0.2484], ["H", 0.6667, 0.6667, 0.2484], ["H", 0.8333, 0.0, 0.2484], ["H", 0.6667, 0.1667, 0.2484], ["H", 0.8333, 0.5, 0.2484], ["H", 0.0, 0.8333, 0.2484], ["H", 0.0, 0.3333, 0.2484], ["O", 0.8134, 0.1514, 0.6137], ["Sn", 0.473, 0.9028, 0.8606], ["O", 0.3794, 0.2613, 0.7788], ["O", 0.0048, 0.5003, 0.6124], ["O", 0.7213, 0.3755, 0.8921], ["O", 0.9348, 0.0061, 0.9099], ["O", 0.3152, 0.8106, 0.7259], ["Ca", 0.6462, 0.4973, 0.9341], ["O", 0.1545, 0.837, 0.6643], ["Sn", 0.0533, 0.649, 0.642], ["O", 0.8781, 0.5603, 0.6672], ["O", 0.8229, 0.661, 0.9642], ["Ca", 0.512, 0.8355, 0.934], ["O", 0.3099, 0.404, 0.6684], ["O", 0.353, 0.6765, 0.9655], ["O", 0.3552, 0.4275, 0.7249], ["O", 0.0671, 0.4429, 0.8268], ["Ca", 0.9823, 0.8285, 0.9337], ["O", 0.6562, 0.1153, 0.8529], ["Sn", 0.9942, 0.2298, 0.8311], ["Sn", 0.3175, 0.9926, 0.641], ["O", 0.1385, 0.6037, 0.7724], ["O", 0.0133, 0.7592, 0.851], ["Ca", 0.0395, 0.9426, 0.8217], ["O", 0.8788, 0.0061, 0.8427], ["Ca", 0.9704, 0.5901, 0.8124], ["Sn", 0.1917, 0.824, 0.8771], ["O", 0.277, 0.7149, 0.8518], ["Sn", 0.6228, 0.2957, 0.8531], ["O", 0.7743, 0.5002, 0.841], ["O", 0.2891, 0.1255, 0.6701], ["Ca", 0.2955, 0.6245, 0.8076], ["O", 0.7835, 0.246, 0.6706], ["O", 0.6186, 0.0812, 0.7638], ["O", 0.6672, 0.8159, 0.6137], ["O", 0.9644, 0.2508, 0.8727], ["O", 0.0053, 0.1956, 0.7394], ["O", 0.5269, 0.8756, 0.8175], ["O", 0.9975, 0.7732, 0.7303], ["O", 0.372, 0.8582, 0.9012], ["Sn", 0.6605, 0.17, 0.6351], ["Sn", 0.3991, 0.3056, 0.6953], ["Ca", 0.2632, 0.1665, 0.8789], ["O", 0.9796, 0.4824, 0.9644], ["O", 0.4941, 0.011, 0.6114], ["O", 0.0718, 0.8186, 0.7852], ["Sn", 0.2279, 0.2665, 0.7512], ["O", 0.8411, 0.1772, 0.9679], ["Ca", 0.2919, 0.5898, 0.7024], ["O", 0.0491, 0.6182, 0.8962], ["O", 0.998, 0.0008, 0.9664], ["O", 0.8544, 0.1709, 0.7981], ["O", 0.1681, 0.1977, 0.8338], ["O", 0.9957, 0.1296, 0.6755], ["Ca", 0.9853, 0.3692, 0.7662], ["Sn", 0.6363, 0.0837, 0.8059], ["O", 0.0105, 0.0141, 0.6131], ["O", 0.184, 0.5779, 0.6604], ["Sn", 0.8125, 0.0394, 0.8812], ["Ca", 0.8323, 0.9743, 0.6407], ["O", 0.2478, 0.1364, 0.7239], ["Ca", 0.6025, 0.3075, 0.7645], ["O", 0.6567, 0.3328, 0.9639], ["Sn", 0.68, 0.7973, 0.7011], ["O", 0.502, 0.9993, 0.9638], ["O", 0.4812, 0.5065, 0.6147], ["O", 0.1829, 0.8293, 0.6119], ["O", 0.8712, 0.6719, 0.6133], ["Ca", 0.3554, 0.0478, 0.9373], ["O", 0.1872, 0.3508, 0.7857], ["Sn", 0.8582, 0.7282, 0.7634], ["O", 0.5024, 0.0576, 0.6634], ["Sn", 0.3066, 0.3616, 0.9415], ["O", 0.4488, 0.3168, 0.8497], ["O", 0.316, 0.1882, 0.9661], ["O", 0.5699, 0.2655, 0.7167], ["Sn", 0.3178, 0.5316, 0.6369], ["O", 0.3249, 0.1462, 0.6133], ["O", 0.685, 0.8527, 0.9645], ["Ca", 0.6641, 0.7617, 0.8308], ["O", 0.6667, 0.3326, 0.6139], ["O", 0.4014, 0.2937, 0.9146], ["O", 0.7254, 0.0688, 0.9173], ["O", 0.3484, 0.0018, 0.8546], ["O", 0.2515, 0.473, 0.9148], ["Sn", 0.9043, 0.1994, 0.7013], ["O", 0.1682, 0.833, 0.9623], ["Ca", 0.8029, 0.3059, 0.9351], ["Sn", 0.1606, 0.7734, 0.7517], ["O", 0.5963, 0.4459, 0.6789], ["O", 0.8076, 0.5293, 0.7731], ["O", 0.1693, 0.9554, 0.9031], ["O", 0.8258, 0.8162, 0.6745], ["O", 0.4556, 0.5575, 0.818], ["Ca", 0.7862, 0.9963, 0.7601], ["O", 0.6093, 0.251, 0.8107], ["O", 0.4853, 0.5001, 0.9646], ["O", 0.4995, 0.7176, 0.6812], ["O", 0.718, 0.7661, 0.7405], ["O", 0.724, 0.0049, 0.7115], ["Ca", 0.6935, 0.6106, 0.6432], ["O", 0.8291, 0.8446, 0.7931], ["O", 0.8914, 0.3667, 0.7194], ["O", 0.1765, 0.3593, 0.6121], ["O", 0.7911, 0.6795, 0.9034], ["O", 0.1468, 0.3274, 0.9669], ["Ca", 0.1707, 0.1963, 0.6412], ["Sn", 0.8615, 0.5893, 0.8781], ["Ca", 0.5108, 0.0239, 0.7131], ["O", 0.6211, 0.8503, 0.8738], ["Ca", 0.0712, 0.949, 0.6939], ["O", 0.3425, 0.6848, 0.6111], ["Sn", 0.8506, 0.0282, 0.9457], ["Ca", 0.1671, 0.6225, 0.9395], ["Sn", 0.3568, 0.3468, 0.8143], ["Sn", 0.7508, 0.3973, 0.6922], ["Ca", 0.1543, 0.491, 0.8756]]}, "structure_after_r2scan": {"lattice_angstrom": [[9.228, 5.328, 0.0], [-9.228, 5.328, 0.0], [0.0, 0.0, 47.393]], "sites_fractional": [["Si", 0.001, 0.5005, 0.5782], ["Si", 0.1685, 0.8317, 0.5772], ["Si", 0.0047, 0.0005, 0.5779], ["Si", 0.1703, 0.3374, 0.5772], ["Si", 0.3353, 0.6705, 0.5766], ["Si", 0.3349, 0.1634, 0.5785], ["Si", 0.5029, 0.5028, 0.5787], ["Si", 0.6642, 0.8308, 0.5791], ["Si", 0.5009, 0.9993, 0.5765], ["Si", 0.6709, 0.3333, 0.5796], ["Si", 0.8383, 0.6708, 0.5797], ["Si", 0.8355, 0.1616, 0.5782], ["C", 0.1665, 0.6655, 0.5642], ["C", 0.3343, 0.9988, 0.5644], ["C", 0.1711, 0.1697, 0.5651], ["C", 0.337, 0.5029, 0.5646], ["C", 0.5014, 0.8349, 0.5642], ["C", 0.5029, 0.3334, 0.5668], ["C", 0.6689, 0.6666, 0.5654], ["C", 0.8349, 0.9972, 0.5651], ["C", 0.6699, 0.1672, 0.5655], ["C", 0.8341, 0.5004, 0.5659], ["C", 0.0036, 0.8341, 0.5648], ["C", 0.0003, 0.3323, 0.5655], ["Si", 0.1661, 0.6664, 0.5248], ["Si", 0.3329, 0.9995, 0.5248], ["Si", 0.1675, 0.1672, 0.5252], ["Si", 0.3343, 0.5007, 0.5249], ["Si", 0.5004, 0.8337, 0.5248], ["Si", 0.5009, 0.3337, 0.5257], ["Si", 0.6673, 0.6666, 0.5255], ["Si", 0.8333, 0.9992, 0.5253], ["Si", 0.6676, 0.167, 0.5252], ["Si", 0.8329, 0.4999, 0.5257], ["Si", 0.0003, 0.8331, 0.5252], ["Si", 0.9995, 0.3328, 0.5253], ["C", 0.1667, 0.5, 0.5119], ["C", 0.3333, 0.8333, 0.5119], ["C", 0.1667, 1.0, 0.5119], ["C", 0.3333, 0.3333, 0.5119], ["C", 0.5, 0.6667, 0.5119], ["C", 0.5, 0.1667, 0.5119], ["C", 0.6667, 0.5, 0.5119], ["C", 0.8333, 0.8333, 0.5119], ["C", 0.6667, 1.0, 0.5119], ["C", 0.8333, 0.3333, 0.5119], ["C", 0.0, 0.6667, 0.5119], ["C", 0.0, 0.1667, 0.5119], ["Si", 0.1667, 0.5, 0.472], ["Si", 0.3333, 0.8333, 0.472], ["Si", 0.1667, 1.0, 0.472], ["Si", 0.3333, 0.3333, 0.472], ["Si", 0.5, 0.6667, 0.472], ["Si", 0.5, 0.1667, 0.472], ["Si", 0.6667, 0.5, 0.472], ["Si", 0.8333, 0.8333, 0.472], ["Si", 0.6667, 1.0, 0.472], ["Si", 0.8333, 0.3333, 0.472], ["Si", 0.0, 0.6667, 0.472], ["Si", 0.0, 0.1667, 0.472], ["C", 0.1667, 0.6667, 0.4587], ["C", 0.3333, 0.0, 0.4587], ["C", 0.1667, 0.1667, 0.4587], ["C", 0.3333, 0.5, 0.4587], ["C", 0.5, 0.8333, 0.4587], ["C", 0.5, 0.3333, 0.4587], ["C", 0.6667, 0.6667, 0.4587], ["C", 0.8333, 0.0, 0.4587], ["C", 0.6667, 0.1667, 0.4587], ["C", 0.8333, 0.5, 0.4587], ["C", 0.0, 0.8333, 0.4587], ["C", 0.0, 0.3333, 0.4587], ["Si", 0.1667, 0.6667, 0.4188], ["Si", 0.3333, 0.0, 0.4188], ["Si", 0.1667, 0.1667, 0.4188], ["Si", 0.3333, 0.5, 0.4188], ["Si", 0.5, 0.8333, 0.4188], ["Si", 0.5, 0.3333, 0.4188], ["Si", 0.6667, 0.6667, 0.4188], ["Si", 0.8333, 0.0, 0.4188], ["Si", 0.6667, 0.1667, 0.4188], ["Si", 0.8333, 0.5, 0.4188], ["Si", 0.0, 0.8333, 0.4188], ["Si", 0.0, 0.3333, 0.4188], ["C", 1.0, 0.5, 0.4057], ["C", 0.1667, 0.8333, 0.4057], ["C", 0.0, 0.0, 0.4057], ["C", 0.1667, 0.3333, 0.4057], ["C", 0.3333, 0.6667, 0.4057], ["C", 0.3333, 0.1667, 0.4057], ["C", 0.5, 0.5, 0.4057], ["C", 0.6667, 0.8333, 0.4057], ["C", 0.5, 1.0, 0.4057], ["C", 0.6667, 0.3333, 0.4057], ["C", 0.8333, 0.6667, 0.4057], ["C", 0.8333, 0.1667, 0.4057], ["Si", 1.0, 0.5, 0.3657], ["Si", 0.1667, 0.8333, 0.3657], ["Si", 0.0, 0.0, 0.3657], ["Si", 0.1667, 0.3333, 0.3657], ["Si", 0.3333, 0.6667, 0.3657], ["Si", 0.3333, 0.1667, 0.3657], ["Si", 0.5, 0.5, 0.3657], ["Si", 0.6667, 0.8333, 0.3657], ["Si", 0.5, 1.0, 0.3657], ["Si", 0.6667, 0.3333, 0.3657], ["Si", 0.8333, 0.6667, 0.3657], ["Si", 0.8333, 0.1667, 0.3657], ["C", 0.1667, 0.6667, 0.3524], ["C", 0.3333, 0.0, 0.3524], ["C", 0.1667, 0.1667, 0.3524], ["C", 0.3333, 0.5, 0.3524], ["C", 0.5, 0.8333, 0.3524], ["C", 0.5, 0.3333, 0.3524], ["C", 0.6667, 0.6667, 0.3524], ["C", 0.8333, 0.0, 0.3524], ["C", 0.6667, 0.1667, 0.3524], ["C", 0.8333, 0.5, 0.3524], ["C", 0.0, 0.8333, 0.3524], ["C", 0.0, 0.3333, 0.3524], ["H", 0.1667, 0.6667, 0.3298], ["H", 0.3333, 0.0, 0.3298], ["H", 0.1667, 0.1667, 0.3298], ["H", 0.3333, 0.5, 0.3298], ["H", 0.5, 0.8333, 0.3298], ["H", 0.5, 0.3333, 0.3298], ["H", 0.6667, 0.6667, 0.3298], ["H", 0.8333, 0.0, 0.3298], ["H", 0.6667, 0.1667, 0.3298], ["H", 0.8333, 0.5, 0.3298], ["H", 0.0, 0.8333, 0.3298], ["H", 0.0, 0.3333, 0.3298], ["Si", 0.9909, 0.4946, 0.9989], ["Si", 0.1653, 0.8304, 0.9976], ["Si", 0.0008, 0.9987, 0.0017], ["Si", 0.1607, 0.3323, 0.0015], ["Si", 0.3349, 0.6669, 0.9999], ["Si", 0.3281, 0.1691, 0.0009], ["Si", 0.4945, 0.4985, 0.0001], ["Si", 0.6671, 0.8334, 0.0007], ["Si", 0.5002, 0.0003, 0.9987], ["Si", 0.6618, 0.3324, 0.9991], ["Si", 0.8292, 0.6633, 0.9988], ["Si", 0.833, 0.1681, 0.0028], ["C", 0.1637, 0.6637, 0.0117], ["C", 0.3315, 0.0001, 0.0117], ["C", 0.1628, 0.1666, 0.0145], ["C", 0.3302, 0.4987, 0.0136], ["C", 0.5007, 0.8346, 0.0131], ["C", 0.4972, 0.3335, 0.0133], ["C", 0.6634, 0.6652, 0.0126], ["C", 0.8331, 0.9993, 0.0139], ["C", 0.6644, 0.1668, 0.0131], ["C", 0.8286, 0.4983, 0.013], ["C", 0.9989, 0.8303, 0.0125], ["C", 0.9973, 0.3343, 0.0144], ["Si", 0.1657, 0.666, 0.0522], ["Si", 0.3328, 0.9996, 0.0523], ["Si", 0.166, 0.1665, 0.0537], ["Si", 0.3329, 0.4998, 0.0532], ["Si", 0.5002, 0.8337, 0.0529], ["Si", 0.4999, 0.3336, 0.053], ["Si", 0.6659, 0.666, 0.0528], ["Si", 0.8331, 0.9996, 0.0536], ["Si", 0.6658, 0.1668, 0.053], ["Si", 0.8325, 0.4997, 0.0527], ["Si", 0.0002, 0.8322, 0.0526], ["Si", 0.9998, 0.3342, 0.0537], ["C", 0.1667, 0.5, 0.0663], ["C", 0.3333, 0.8333, 0.0663], ["C", 0.1667, 1.0, 0.0663], ["C", 0.3333, 0.3333, 0.0663], ["C", 0.5, 0.6667, 0.0663], ["C", 0.5, 0.1667, 0.0663], ["C", 0.6667, 0.5, 0.0663], ["C", 0.8333, 0.8333, 0.0663], ["C", 0.6667, 1.0, 0.0663], ["C", 0.8333, 0.3333, 0.0663], ["C", 0.0, 0.6667, 0.0663], ["C", 0.0, 0.1667, 0.0663], ["Si", 0.1667, 0.5, 0.1063], ["Si", 0.3333, 0.8333, 0.1063], ["Si", 0.1667, 1.0, 0.1063], ["Si", 0.3333, 0.3333, 0.1063], ["Si", 0.5, 0.6667, 0.1063], ["Si", 0.5, 0.1667, 0.1063], ["Si", 0.6667, 0.5, 0.1063], ["Si", 0.8333, 0.8333, 0.1063], ["Si", 0.6667, 1.0, 0.1063], ["Si", 0.8333, 0.3333, 0.1063], ["Si", 0.0, 0.6667, 0.1063], ["Si", 0.0, 0.1667, 0.1063], ["C", 0.1667, 0.6667, 0.1196], ["C", 0.3333, 0.0, 0.1196], ["C", 0.1667, 0.1667, 0.1196], ["C", 0.3333, 0.5, 0.1196], ["C", 0.5, 0.8333, 0.1196], ["C", 0.5, 0.3333, 0.1196], ["C", 0.6667, 0.6667, 0.1196], ["C", 0.8333, 0.0, 0.1196], ["C", 0.6667, 0.1667, 0.1196], ["C", 0.8333, 0.5, 0.1196], ["C", 0.0, 0.8333, 0.1196], ["C", 0.0, 0.3333, 0.1196], ["Si", 0.1667, 0.6667, 0.1594], ["Si", 0.3333, 0.0, 0.1594], ["Si", 0.1667, 0.1667, 0.1594], ["Si", 0.3333, 0.5, 0.1594], ["Si", 0.5, 0.8333, 0.1594], ["Si", 0.5, 0.3333, 0.1594], ["Si", 0.6667, 0.6667, 0.1594], ["Si", 0.8333, 0.0, 0.1594], ["Si", 0.6667, 0.1667, 0.1594], ["Si", 0.8333, 0.5, 0.1594], ["Si", 0.0, 0.8333, 0.1594], ["Si", 0.0, 0.3333, 0.1594], ["C", 1.0, 0.5, 0.1726], ["C", 0.1667, 0.8333, 0.1726], ["C", 0.0, 0.0, 0.1726], ["C", 0.1667, 0.3333, 0.1726], ["C", 0.3333, 0.6667, 0.1726], ["C", 0.3333, 0.1667, 0.1726], ["C", 0.5, 0.5, 0.1726], ["C", 0.6667, 0.8333, 0.1726], ["C", 0.5, 1.0, 0.1726], ["C", 0.6667, 0.3333, 0.1726], ["C", 0.8333, 0.6667, 0.1726], ["C", 0.8333, 0.1667, 0.1726], ["Si", 1.0, 0.5, 0.2125], ["Si", 0.1667, 0.8333, 0.2125], ["Si", 0.0, 0.0, 0.2125], ["Si", 0.1667, 0.3333, 0.2125], ["Si", 0.3333, 0.6667, 0.2125], ["Si", 0.3333, 0.1667, 0.2125], ["Si", 0.5, 0.5, 0.2125], ["Si", 0.6667, 0.8333, 0.2125], ["Si", 0.5, 1.0, 0.2125], ["Si", 0.6667, 0.3333, 0.2125], ["Si", 0.8333, 0.6667, 0.2125], ["Si", 0.8333, 0.1667, 0.2125], ["C", 0.1667, 0.6667, 0.2258], ["C", 0.3333, 0.0, 0.2258], ["C", 0.1667, 0.1667, 0.2258], ["C", 0.3333, 0.5, 0.2258], ["C", 0.5, 0.8333, 0.2258], ["C", 0.5, 0.3333, 0.2258], ["C", 0.6667, 0.6667, 0.2258], ["C", 0.8333, 0.0, 0.2258], ["C", 0.6667, 0.1667, 0.2258], ["C", 0.8333, 0.5, 0.2258], ["C", 0.0, 0.8333, 0.2258], ["C", 0.0, 0.3333, 0.2258], ["H", 0.1667, 0.6667, 0.2484], ["H", 0.3333, 0.0, 0.2484], ["H", 0.1667, 0.1667, 0.2484], ["H", 0.3333, 0.5, 0.2484], ["H", 0.5, 0.8333, 0.2484], ["H", 0.5, 0.3333, 0.2484], ["H", 0.6667, 0.6667, 0.2484], ["H", 0.8333, 0.0, 0.2484], ["H", 0.6667, 0.1667, 0.2484], ["H", 0.8333, 0.5, 0.2484], ["H", 0.0, 0.8333, 0.2484], ["H", 0.0, 0.3333, 0.2484], ["O", 0.8278, 0.1446, 0.6134], ["Sn", 0.4727, 0.8742, 0.8617], ["O", 0.3955, 0.2363, 0.7792], ["O", 0.0026, 0.5005, 0.6126], ["O", 0.7228, 0.35, 0.8913], ["O", 0.9276, 0.9856, 0.9108], ["O", 0.31, 0.8065, 0.7264], ["Ca", 0.648, 0.4948, 0.936], ["O", 0.195, 0.8285, 0.6651], ["Sn", 0.0939, 0.6453, 0.6422], ["O", 0.9112, 0.5455, 0.6682], ["O", 0.8205, 0.6585, 0.9646], ["Ca", 0.5101, 0.8309, 0.9366], ["O", 0.3464, 0.4047, 0.6657], ["O", 0.3508, 0.6719, 0.9659], ["O", 0.3594, 0.4042, 0.7224], ["O", 0.08, 0.4172, 0.8258], ["Ca", 0.9829, 0.8181, 0.9347], ["O", 0.6607, 0.0879, 0.8539], ["Sn", 0.998, 0.2049, 0.832], ["Sn", 0.3376, 0.994, 0.6393], ["O", 0.1458, 0.5836, 0.7735], ["O", 0.0157, 0.7345, 0.8514], ["Ca", 0.0433, 0.9198, 0.8235], ["O", 0.8823, 0.9847, 0.8442], ["Ca", 0.9808, 0.5648, 0.8128], ["Sn", 0.1927, 0.8009, 0.8776], ["O", 0.2777, 0.6896, 0.8517], ["Sn", 0.6348, 0.272, 0.8521], ["O", 0.784, 0.4767, 0.8409], ["O", 0.2931, 0.1125, 0.6682], ["Ca", 0.3085, 0.6047, 0.8081], ["O", 0.8179, 0.2226, 0.6704], ["O", 0.6121, 0.0225, 0.766], ["O", 0.6485, 0.8242, 0.6127], ["O", 0.9649, 0.232, 0.8726], ["O", 0.0331, 0.1535, 0.7406], ["O", 0.5318, 0.845, 0.82], ["O", 0.0037, 0.7588, 0.7329], ["O", 0.3708, 0.8329, 0.9011], ["Sn", 0.6804, 0.1592, 0.6355], ["Sn", 0.4049, 0.2916, 0.6918], ["Ca", 0.2755, 0.1489, 0.8787], ["O", 0.9716, 0.4749, 0.9647], ["O", 0.5004, 0.0094, 0.6118], ["O", 0.0775, 0.7977, 0.7877], ["Sn", 0.2549, 0.2453, 0.7503], ["O", 0.842, 0.1705, 0.968], ["Ca", 0.2775, 0.5648, 0.7039], ["O", 0.0521, 0.5929, 0.8959], ["O", 0.9999, 0.9972, 0.9665], ["O", 0.8658, 0.1473, 0.798], ["O", 0.1747, 0.1779, 0.8329], ["O", 0.0102, 0.0751, 0.6763], ["Ca", 0.016, 0.3459, 0.7645], ["Sn", 0.6455, 0.0497, 0.8068], ["O", 0.0172, 0.0073, 0.6118], ["O", 0.2067, 0.5594, 0.6598], ["Sn", 0.8103, 0.0225, 0.8822], ["Ca", 0.8343, 0.9023, 0.6391], ["O", 0.3033, 0.1294, 0.7233], ["Ca", 0.6218, 0.2798, 0.7649], ["O", 0.653, 0.3289, 0.9646], ["Sn", 0.6864, 0.7724, 0.7038], ["O", 0.5042, 0.9991, 0.9642], ["O", 0.4965, 0.5057, 0.6141], ["O", 0.1817, 0.8278, 0.6124], ["O", 0.8484, 0.6822, 0.6138], ["Ca", 0.3477, 0.0339, 0.9392], ["O", 0.2194, 0.3444, 0.7833], ["Sn", 0.861, 0.7037, 0.7656], ["O", 0.5214, 0.0629, 0.6641], ["Sn", 0.3069, 0.344, 0.9425], ["O", 0.4572, 0.285, 0.8477], ["O", 0.3131, 0.18, 0.9666], ["O", 0.7207, 0.2511, 0.726], ["Sn", 0.3356, 0.5234, 0.6336], ["O", 0.3315, 0.1464, 0.6132], ["O", 0.6838, 0.8459, 0.9651], ["Ca", 0.6705, 0.7354, 0.8339], ["O", 0.6743, 0.325, 0.6156], ["O", 0.3999, 0.2752, 0.9149], ["O", 0.7241, 0.0571, 0.9174], ["O", 0.3518, 0.9751, 0.8546], ["O", 0.2528, 0.4503, 0.9144], ["Sn", 0.9397, 0.1709, 0.7009], ["O", 0.1671, 0.8288, 0.9627], ["Ca", 0.791, 0.291, 0.9368], ["Sn", 0.1666, 0.757, 0.7544], ["O", 0.6181, 0.3849, 0.6857], ["O", 0.8139, 0.5071, 0.7747], ["O", 0.1694, 0.9366, 0.9023], ["O", 0.7941, 0.7447, 0.6746], ["O", 0.4627, 0.533, 0.8209], ["Ca", 0.7996, 0.9712, 0.7613], ["O", 0.6334, 0.2262, 0.8104], ["O", 0.4828, 0.4934, 0.9647], ["O", 0.4999, 0.749, 0.6966], ["O", 0.7187, 0.735, 0.7431], ["O", 0.761, 0.9879, 0.7134], ["Ca", 0.6981, 0.5321, 0.6443], ["O", 0.8334, 0.8192, 0.7955], ["O", 0.0125, 0.3779, 0.7127], ["O", 0.1809, 0.3532, 0.612], ["O", 0.797, 0.6594, 0.9029], ["O", 0.1503, 0.3307, 0.9668], ["Ca", 0.1681, 0.1817, 0.6394], ["Sn", 0.8649, 0.5642, 0.8786], ["Ca", 0.5347, 0.9857, 0.7122], ["O", 0.6234, 0.8276, 0.8755], ["Ca", 0.1065, 0.9297, 0.6956], ["O", 0.3314, 0.6769, 0.6112], ["Sn", 0.849, 0.0186, 0.9466], ["Ca", 0.1636, 0.5847, 0.9398], ["Sn", 0.3655, 0.3255, 0.8137], ["Sn", 0.8133, 0.3804, 0.6941], ["Ca", 0.16, 0.4691, 0.8754]]}, "definitions": "The barrier for holes is the channel's valence edge less the insulator's, and that for electrons is the insulator's conduction edge less the channel's. By our own rule, the glass's valence edge passes over one filled level for every 20 anions, which in oxides usually puts it 0.2 to 0.7 eV under the highest, and with nitrogen can put it further. Its conduction edge passes over up to as many empty levels that are spread over fewer than ten atoms.", "notes_on_the_results": {"why_null": "Most of this design's stacks have no gap, so charge can cross their interfaces and pin the line-up. The mean barriers are left null, as are those of each stack with no gap."}, "run_times": ["r²SCAN and HSE06 on the channel's crystal (8 atoms): 8 s on 16 vCPUs (Intel Xeon).", "melt, quench and vibrations of the glass with PET-MAD, 6 runs (110 atoms): 1,600 to 2,189 s each on 4 vCPUs (AMD EPYC).", "r²SCAN relaxation of the glass in the DFT code, 6 runs (110 atoms): 118 to 710 s each on 16 vCPUs (AMD EPYC, Intel Xeon).", "levels of the glass in the DFT code, once with HSE06 and twice with dielectric-dependent PBE0, 6 runs (110 atoms): 323 to 599 s each on 16 vCPUs (AMD EPYC).", "melt and quench of the insulator on the channel with PET-MAD, 10 runs (285 atoms): 646 to 2,252 s each on 16 vCPUs (AMD EPYC, Intel Xeon).", "r²SCAN relaxation of the stack in the DFT code, 10 runs (381 atoms): 249 to 651 s each on 16 vCPUs (AMD EPYC, Intel Xeon)."]}